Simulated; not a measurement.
{"formula": "TiOs", "space_group": "Pm-3m", "property": "relaxed structure and ground state", "method": {"name": "vdW-DF-cx", "program": "VASP 6.6.1", "in_general": "The crystal is relaxed with density functional theory in VASP, a plane-wave PAW code, using vdW-DF-cx, a nonlocal van der Waals functional, with spin. DFT starts from a learned potential's guess (PET-MAD or PET-OMat) where that lies near the starting structure, and from the starting structure too where the guess goes far. A few collinear magnetic orders are tried wherever a moment survives, and the relaxation keeps the starting symmetry unless such an order lowers it. All this is at 0 K, for perfectly ordered crystals, without zero-point energy, spin–orbit coupling or a Hubbard U. VASP gives the energies, forces and stresses, and our own optimiser moves the atoms and the cell, with the stress corrected for the finite cutoff."}, "structure": {"cell": {"a": 3.066}, "sites": [["Ti", "1a", 0, 0, 0], ["Os", "1b", 0.5, 0.5, 0.5]], "relaxed_in": "vdW-DF-cx", "starting_structure": "a measured one from the Crystallography Open Database", "before_relaxation": {"space_group": "Pm-3m", "cell": {"a": 3.08}, "sites": [["Ti", "1a", 0, 0, 0], ["Os", "1b", 0.5, 0.5, 0.5]]}}, "values": {"volume_Å3_per_atom": 14.41, "density_g_per_cm3": 13.72, "formation_energy_eV_per_atom": -0.716, "band_gap_eV": 0.0, "magnetic_order": "none"}, "measured": ["Measured at an unlisted temperature: a = 3.080 Å (Russian Metallurgy, page 147, 1971; COD 1537945). The relaxed volume is 1.4% smaller."], "notes_on_the_results": {"notes": ["Relaxed TiOs: space group Pm-3m, 2 atoms in the primitive cell, 14.41 Å³ per atom, 13.72 g/cm³", "Neighbours: Ti has 8 Os at 2.66 Å and 6 Ti at 3.07 Å. Os has 8 Ti at 2.66 Å and 6 Os at 3.07 Å.", "Formation energy: −0.716 eV per atom, from ω-Ti (space group P6/mmm; vdW-DF-cx puts this form 14 meV per atom lower than hcp Ti) and hcp Os (space group P6_3/mmc).", "Magnetism: no moments. No lower state came from starting with parallel spins.", "Band gap (vdW-DF-cx): none, so it is a metal. Its electrons could fill whole bands, but these overlap the next by at least 1.48 eV. The density of states at the Fermi level, averaged over about 0.1 eV, is 0.20 per eV per atom."]}, "run_times": {"this_calculation": ["VASP, vdW-DF-cx single point, 3 runs (2 atoms, light settings): from 10 s (1,372 k-points) to 18 s (1,372 k-points, spin-polarised) on 16 vCPUs (Intel Xeon), summing to 46 s.", "The learned potential PET-OMat, finite-difference Hessian to precondition DFT's relaxation, 2 runs (2 atoms): 10 to 15 s each on 4 vCPUs (Intel Xeon).", "VASP, vdW-DF-cx relaxation, 2 runs (2 atoms, 3 steps): 31 s (1,458 k-points) and 85 s (3,456 k-points) on 16 vCPUs.", "VASP, vdW-DF-cx single point with band energies (2 atoms, 1,458 k-points, bands at 140 k-points): 22 s on 16 vCPUs (Intel Xeon).", "Together these used 51 vCPU-minutes."]}}